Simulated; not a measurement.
{"formula": "Pd3Pb", "space_group": "Pm-3m", "property": "relaxed structure and ground state", "method": {"name": "r²SCAN", "program": "VASP 6.6.1", "in_general": "The crystal is relaxed with density functional theory in VASP, a plane-wave PAW code, using r²SCAN, a meta-GGA functional, with spin. DFT starts from a learned potential's guess (PET-MAD or PET-OMat) where that lies near the starting structure, and from the starting structure too where the guess goes far. A few collinear magnetic orders are tried wherever a moment survives, and the relaxation keeps the starting symmetry unless such an order lowers it. All this is at 0 K, for perfectly ordered crystals, without zero-point energy, spin–orbit coupling, a Hubbard U or long-range dispersion forces. VASP gives the energies, forces and stresses, and our own optimiser moves the atoms and the cell, with the stress corrected for the finite cutoff."}, "values": {"volume_Å3_per_atom": 16.92, "density_g_per_cm3": 12.92, "formation_energy_eV_per_atom": -0.31, "cohesive_energy_eV_per_atom": 4.08, "band_gap_eV": 0.0, "magnetic_order": "none"}, "structure": {"cell": {"a": 4.075}, "sites": [["Pd", "3c", 0, 0.5, 0.5], ["Pb", "1a", 0, 0, 0]], "relaxed_in": "r²SCAN", "starting_structure": "a measured one from the Crystallography Open Database", "before_relaxation": {"space_group": "Pm-3m", "cell": {"a": 4.014}, "sites": [["Pd", "3c", 0, 0.5, 0.5], ["Pb", "1a", 0, 0, 0]]}}, "measured": ["Measured at an unlisted temperature: a = 4.014 Å (Zeitschrift für Metallkunde 37, 137, 1946; COD 1538795). Cells that old were often given in kX units, and so may be 0.2% too short. The relaxed volume is 4.6% larger."], "notes_on_the_results": {"notes": ["Relaxed Pd₃Pb: space group Pm-3m, 4 atoms in the primitive cell, 16.92 Å³ per atom, 12.92 g/cm³", "Neighbours: Pd has 8 Pd at 2.88 Å and 4 Pb at 2.88 Å [cuboctahedron]. Pb has 12 Pd at 2.88 Å [cuboctahedron].", "Formation energy: −0.310 eV per atom, from fcc Pd (space group Fm-3m, ferromagnetic in r²SCAN, unlike the real metal; the moments lower it by about 10 meV per atom) and fcc Pb (space group Fm-3m).", "Cohesive energy: 4.08 eV per atom, from free atoms. The elements' own are Pd 4.09, Pb 2.81. These all leave out spin–orbit coupling, which usually lowers a free atom's energy more than a bound one's, and so would probably lower the crystal's cohesive energy by up to about 0.36 eV per atom.", "Magnetism: no moments. No lower state came from starting with parallel spins.", "Band gap (r²SCAN): none, as the valence and conduction bands overlap, by at least 0.64 eV. The density of states at the Fermi level, averaged over about 0.1 eV, is 0.17 per eV per atom."]}, "run_times": {"this_calculation": ["VASP, r²SCAN single point, 3 runs (4 atoms, light settings): from 24 s (5×5×5 k-mesh, spin-polarised) to 52 s (500 k-points, spin-polarised) on 4 vCPUs, summing to 1.7 min.", "The learned potential PET-OMat, finite-difference Hessian to precondition DFT's relaxation, 2 runs (4 atoms): 7 to 8 s each on 4 vCPUs (AMD EPYC).", "VASP, r²SCAN relaxation (4 atoms, 250 k-points, 2 steps): 53 s on 4 vCPUs (AMD EPYC).", "VASP, r²SCAN relaxation (4 atoms, 1,458 k-points, 2 steps): 76 s on 16 vCPUs (Intel Xeon).", "VASP, r²SCAN single point with band energies (4 atoms, 686 k-points, bands at 294 k-points): 2.8 min on 4 vCPUs (AMD EPYC).", "Together these used 43 vCPU-minutes."]}}